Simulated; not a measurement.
{"formula": "HfNbPt4", "space_group": "C2/m", "property": "plasma frequency and Fermi velocity", "method": {"name": "r²SCAN", "program": "The DFT code and BoltzTraP2 26.3.1", "known_error": "In our tests on 28 metals, its plasma frequencies missed the measured ones by 13% in the median and were mostly too high, most of all in the magnets Fe and FeSn, at 1.7 and 2.6 times the measured."}, "notes": ["BoltzTraP2 interpolated the bands from 614 irreducible k-points. The sums over the Fermi surface are at 300 K, without spin–orbit coupling. The plasma frequency is Drude's, unscreened. All electrons are taken to have one mean free path λ, which isn't calculated. Correlations that make electrons heavier are left out."], "values": {"plasma_frequency_eV": 4.56, "rms_fermi_velocity_1e5_m_per_s": 6.86, "resistivity_times_mean_free_path_1e-16_ohm_m2": 17.1, "lowest_plasma_frequency_eV": 3.92, "highest_plasma_frequency_eV": 4.84, "resistivity_times_mean_free_path_along_best_axis_1e-16_ohm_m2": 14.8, "resistivity_times_mean_free_path_along_worst_axis_1e-16_ohm_m2": 23.9}, "structure": {"cell": {"a": 9.203, "b": 3.426, "c": 6.844, "beta": 111.83}, "sites": [["Hf", "2a", 0, 0, 0], ["Nb", "2c", 0, 0, 0.5], ["Pt", "4i", 0.3379, 0, 0.1777], ["Pt", "4i", 0.3405, 0, 0.6628]], "relaxed_in": "r²SCAN", "starting_structure": "a calculated one from the Alexandria database"}, "ground_state": {"method": "r²SCAN", "program": "dft", "energy_above_hull_meV_per_atom": 58, "magnetic_order": "none"}, "notes_on_the_results": {"notes": ["The plasma frequency is 3.92 eV at 4° from the normal to the bc plane and 4.84 across that direction, with a root mean square of 4.56. On their own k-mesh, these sums have 0.28 states per eV and atom at the Fermi level.", "The resistivity times λ is 14.8 × 10⁻¹⁶ Ω m² along b, 15.0 at 3° from c and 23.9 at 3° from the normal to the bc plane, with a harmonic mean of 17.1."]}, "run_times": {"this_property": ["r²SCAN single point with band energies (6 atoms, 480 k-points, bands at 209 k-points): 56 s on 4 vCPUs (Intel Xeon).", "r²SCAN single point with band energies, 2 runs (6 atoms, 480 k-points): 9 s (bands at 320 k-points) and 15 s (bands at 614 k-points) on 16 vCPUs (AMD EPYC).", "BoltzTraP2, band interpolation and Boltzmann transport, 2 runs (6 atoms, 3 bands): 7 s (209 irreducible k-points) and 7 s (614 irreducible k-points) on 4 vCPUs (AMD EPYC).", "Together these used 11 vCPU-minutes."]}}